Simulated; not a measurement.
{"formula": "Ni8AlP2", "space_group": "Immm", "property": "electric field gradients and quadrupole couplings", "method": {"name": "r²SCAN", "program": "our DFT code", "known_error": "In our tests on 74 crystals, 83 quadrupole couplings of various elements lay typically 10% from the measured ones, and within 25% four times in five, though small ones can be far off."}, "notes": ["The gradients are for atoms at rest. Vzz is the tensor's principal value of largest size. A coupling is the size of eQVzz/h, for the isotope's tabulated quadrupole moment Q (Stone, IAEA, INDC(NDS)-0833, 2021). A site's number counts its element's sites in the structure's order."], "caution": "Some of these results are doubtful; see the notes after them.", "values": {"sites": {"Ni1": {"Vzz_1e21_V_per_m2": 0.85, "asymmetry": 0.65, "isotope": "61Ni", "quadrupole_coupling_size_MHz": 3.32, "highest_NQR_line_MHz": 1.77}, "Ni2": {"Vzz_1e21_V_per_m2": -3.1, "asymmetry": 0.54, "isotope": "61Ni", "quadrupole_coupling_size_MHz": 12.1, "highest_NQR_line_MHz": 6.37}, "Ni3": {"Vzz_1e21_V_per_m2": -2.94, "asymmetry": 0.56, "isotope": "61Ni", "quadrupole_coupling_size_MHz": 11.5, "highest_NQR_line_MHz": 6.04}, "Al": {"Vzz_1e21_V_per_m2": 0.55, "asymmetry": 0.1, "Vzz_axis": "along b", "isotope": "27Al", "quadrupole_coupling_size_MHz": 1.94, "highest_NQR_line_MHz": 0.582}, "P": {"Vzz_1e21_V_per_m2": -2.04, "asymmetry": 0.75}}}, "structure": {"cell": {"a": 3.534, "b": 6.26, "c": 10.803}, "sites": [["Ni", "4g", 0, 0.3008, 0], ["Ni", "4i", 0, 0, 0.1486], ["Ni", "8l", 0, 0.22, 0.3331], ["Al", "2b", 0, 0.5, 0.5], ["P", "4j", 0.5, 0, 0.3214]], "relaxed_in": "r²SCAN", "starting_structure": "a calculated one from the Alexandria database"}, "ground_state": {"method": "r²SCAN", "program": "our DFT code", "energy_above_hull_meV_per_atom": 84, "magnetic_order": "none"}, "notes_on_the_results": {"notes": ["By Löwdin's projections, Al's p orbital along the axis of Vzz holds 0.93 electrons, and the two across it 0.87 each on average. These counts move charge from anions to cations, so they compare only between sites with like neighbours, and to about 0.03 electron. In our tests an imbalance of under 0.2 electron followed the gradient poorly.", "The gradient at Ni1, Ni2 and Ni3 is less sure than the known error says. In our repeats of gradients over 0.3 × 10²¹ V/m² that passed our other checks, our DFT code's and VASP's sizes differed by over a quarter at 17 of 48 sites of Ni and 12 of 44 of Ir, against 4% of all others.", "At Ni1, Ni2, Ni3 and P, a coarser mesh of k-points may change the gradient by up to a quarter, or by 0.04 × 10²¹ V/m² where it is small."]}, "run_times": {"this_property": ["Our DFT code, r²SCAN single point with electric field gradients (11 atoms, 1,600 k-points): 11 s on 16 vCPUs (AMD EPYC).", "Our DFT code, r²SCAN single point with electric field gradients (11 atoms, 768 k-points): 22 s on 4 vCPUs (AMD EPYC).", "Our DFT code, r²SCAN single point (11 atoms, 768 k-points): 29 s on 4 vCPUs (AMD EPYC).", "Together these used 6.3 vCPU-minutes."]}}